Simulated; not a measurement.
{"formula": "ZrBe2", "space_group": "P6/mmm", "property": "dilute substitutional solute", "of": {"solute": "La"}, "method": {"name": "r²SCAN supercell, relaxed in a fixed cell and corrected for its strain", "program": "dft", "known_error": "In pure non-magnetic metals, plain r²SCAN missed 22 measured heats of solution by 0.13 eV on average and up to 0.5, 32 changes of volume by 0.6 Å³ and up to 3.8, with transition metals' the worst, and 18 bindings with a vacancy by 0.07 eV and up to 0.2, and all three heats at saturation were 0.3 to 0.7 eV too high; no compound was checked."}, "notes": ["One atom of La took the place of one of Zr or Be in a supercell of 48 atoms that repeats every 9.3 Å, and the atoms were relaxed in the fixed cell. Each of two unlike sites was calculated."], "caution": "The crystal's structure or ground state is in some doubt; see the notes after the results.", "structure": {"cell": {"a": 3.816, "c": 3.247}, "sites": [["Zr", "1a", 0, 0, 0], ["Be", "2d", "1/3", "2/3", 0.5]], "relaxed_in": "r²SCAN", "starting_structure": "a calculated one from the Materials Project"}, "values": {"replaces": "Zr", "heat_of_solution_from_its_element_eV": 2.01, "chemical_potential_of_the_replaced_atom_for_that_heat_from_its_element_eV": 0.0, "heat_of_solution_at_saturation_eV": 2.01, "change_of_volume_Å3_per_solute_atom": 10.2, "strongest_binding_with_a_neighbouring_vacancy_that_is_not_rare_at_that_chemical_potential_eV": null}, "ground_state": {"method": "r²SCAN", "program": "dft", "energy_above_hull_meV_per_atom": 23, "magnetic_order": "none"}, "notes_on_the_results": {"notes": ["With a lone vacancy of Zr, a check fails. The crystal itself has a lower form, into which the defect lets it relax. With the atom put back, the supercell of 48 atoms relaxes to 5 meV per atom under the crystal, or 0.24 eV in all. There Be has moved furthest, by 0.12 Å, and to within 0.1 Å the space group is P6_3/mmc. In a metal, so small a gain may come from the sampling of k-points. So any figure below for the binding energy is only as calculated, and doesn't count as a value.", "Its heat of solution on Zr is 2.01 eV, counted from double hcp La (space group P6_3/mmc). By these energies the host lies above a mixture of other phases, and so can't grow in equilibrium. The conditions that those would set stand in for its growth, with a chemical potential, counted from the element at 0 K, of 0.00 eV for Zr. The heat would be 3.02 eV on Be. None of the compounds of La that were calculated would form first in that growth, so the heat at saturation is the same. The higher the heat at saturation, the less dissolves. The host lies 23 meV per atom above its competing phases of other formulas, and is taken as level with them for the chemical potentials, which is a convention: setting them by the host and some of those phases could move a heat by many times that much.", "With the La on Zr, relaxing moves the nearest atoms: 12 Be by 0.19 Å outwards on average; 2 Zr by under 0.01 Å. The La stays on the site, and as nearest neighbours has 12 Be at 2.91 to 2.95 Å and 2 Zr at 3.25 Å. By the cell's stress and the host's bulk modulus, each atom of La would swell the crystal by 10.2 Å³, or 75% of a mean atom's volume. For the fixed cell's strain, 0.04 eV has been taken off its energy there. For a large misfit, larger cells changed the heats by up to 0.2 eV in our three tests, and may change them by more. This state has no moments, and no run started with one on the solute.", "Its binding energy with a vacancy of Be at 2.74 Å is 0.50 eV, so they attract. There the La, which is on Zr, moves 0.48 Å towards the empty site, which is 17% of the way. With other neighbours it is 0.89 eV for Zr at 3.82 Å and 0.40 eV for Zr at 3.25 Å. Each is counted from the solute and the vacancy in cells of their own, with every cell corrected for its strain. A lone vacancy takes 1.42 eV on Be and 4.61 eV on Zr, in the growth for which the heat of solution is given. A kind that takes over 0.3 eV more than the cheapest is rare, and its binding doesn't count. Each cell is also set against the host as that relaxes once the cell's defects are undone. Against the undistorted host, the binding of 0.50 eV would be 0.73 eV.", "With the La on Be, a check fails. The crystal itself has a lower form, into which the defect lets it relax. With the atom put back, the supercell of 48 atoms relaxes to 5 meV per atom under the crystal, or 0.24 eV in all. There Be has moved furthest, by 0.11 Å, and to within 0.1 Å the space group is P6_3/mmc. In a metal, so small a gain may come from the sampling of k-points. That bears only on a much dearer site's figure. With a vacancy of Zr at 3.82 Å, a check fails. The crystal itself has a lower form, into which the defect lets it relax. With the atom put back, the supercell of 48 atoms relaxes to 5 meV per atom under the crystal, or 0.24 eV in all. There Be has moved furthest, by 0.11 Å, and to within 0.1 Å the space group is P6_3/mmc. In a metal, so small a gain may come from the sampling of k-points. That bears only on the figures for a pair that doesn't count.", "No site between the atoms was calculated. Each cell was relaxed again after the La, or a lone vacancy's neighbour, had been pushed 0.3 Å off its place, so that no symmetry could hold it. That lowered the cell's energy by 0.18 eV for the lone La on Be, 0.39 eV for the pair with a vacancy of Zr at 3.25 Å and 0.32 eV for the lone vacancy of Zr, and the results above are for those forms. That relaxation also gained 0.08 eV for the lone vacancy of Be, but a later run or check failed there, so the results above leave that out. A lower form may still have been missed. Zero-point motion and the entropy of vibrations are left out.", "The remaining notes are on the crystal's structure and ground state.", "Learned potentials relaxed some other structures of this formula and put them higher, and DFT didn't calculate them, so one may still be lower."]}, "run_times": {"this_property": ["Choice of a supercell: 2 s on 16 vCPUs (AMD EPYC).", "r²SCAN single point, 30 runs: from 12 s (3 atoms, 3,920 k-points) to 10 min (47 atoms, 245 k-points, spin-polarised) on 16 vCPUs (Intel Xeon), summing to 69 min.", "r²SCAN relaxation in a fixed cell, 28 runs (3×3×3 k-mesh): from 10 s (48 atoms, 4 steps) to 2.8 min (47 atoms, spin-polarised, 9 steps) on 16 vCPUs (Intel Xeon), summing to 27 min.", "Together these used 26 vCPU-hours.", "Its runs, timed or not, include those on the perfect crystal, but not any shared ones behind its elements' energies and its competing phases."]}}